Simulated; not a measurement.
{"formula": "CaGe2O5", "space_group": "C2/c", "property": "point defect", "of": {"defect": "Ca on Ge's site", "site": ["Ge", "4a", 0, 0, 0]}, "method": {"name": "HSE06 supercell at one k-point, with the atoms held where r²SCAN left them after a search in PBEsol, and corrected for its size", "program": "VASP 6.6.1, with our DFT code for the band gap and the permittivities, and pydefect 0.10.1 for the correction", "known_error": "This sort of defect wasn't checked systematically, but donors' levels deeper than 0.1 eV were 0.3 eV from measured ones on average, and anion vacancies' 0.5 eV; it binds localised holes less deeply than our study in r²SCAN, by up to 2 eV in the widest gaps."}, "notes": ["VASP then ran HSE06 on six of the defect's structures and on the perfect cell, with the atoms held. Those are the states that were stable in r²SCAN or might become so, and the hybrid hasn't tested any other charge. The valence-band top is the perfect cell's highest level, moved by r²SCAN's step from its k-point to the true top, and the gap of 4.6 eV is HSE06's by our DFT code.", "Each charge's spin was chosen at a k-point that splits degenerate levels, and in PBEsol unless another came close there, so a higher one may be the true one. Only the nearest neighbours are listed, so longer bonds may be left out.", "The remaining notes are on the crystal's structure and ground state.", "A measured crystal that otherwise matches it is reported with a distortion to a lower symmetry, which the calculated one lacks.", "The gap in r²SCAN is typically 20 to 30% too narrow, by our tests."], "caution": "Some of these results are doubtful; see the notes after them.", "structure": {"cell": {"a": 6.558, "b": 8.786, "c": 6.887, "beta": 113.21}, "sites": [["Ca", "4e", 0, 0.3291, 0.25], ["Ge", "4a", 0, 0, 0], ["Ge", "4e", 0, 0.685, 0.25], ["O", "4e", 0, 0.0689, 0.25], ["O", "8f", 0.1055, 0.202, 0.6017], ["O", "8f", 0.1934, 0.44, 0.9267]], "relaxed_in": "r²SCAN", "starting_structure": "a calculated one from the Materials Project"}, "values": {"host_band_gap_eV": 4.63, "stable_charges": [2, -1, -2], "transition_levels": [{"charges": "+2/-1", "above_valence_band_eV": 0.79, "below_conduction_band_eV": 3.84}, {"charges": "-1/-2", "above_valence_band_eV": 1.56, "below_conduction_band_eV": 3.07}]}, "ground_state": {"method": "r²SCAN", "program": "our DFT code", "energy_above_hull_meV_per_atom": 0, "magnetic_order": "none"}, "notes_on_the_results": {"notes": ["Charges from +2 to −2 were calculated, in a supercell of 80 atoms whose images lie 9.8 Å apart. There, at one mean-value k-point, away from Γ, VASP relaxed 18 defect structures with PBEsol, and then, with r²SCAN, the best at each charge that the defect held. A relaxation stops, often at its first step in the second functional, once it is predicted to gain under 4 meV more in the first or 8 meV in the second, and that gain is counted. One that runs out of steps may have up to 50 meV left. The size correction (after Kumagai and Oba) uses a static permittivity of 10.7 to 12.2 by axis. Of two sites it is on the one that is lowest at a charge of −2, by 1.12 eV in PBEsol. Its other charges were started only there, and on another site its levels may differ.", "As the Fermi level rises through the gap, the defect's charge goes from +2 to −1, then −2. (+2/−1) lies 0.79 eV above the valence-band top and 3.84 eV below the conduction-band bottom. It takes more than one electron at once (negative U), and there the charge +1 lies 0.21 eV higher and 0 lies 0.22 eV higher. (−1/−2) lies 1.56 eV above the valence-band top and 3.07 eV below the conduction-band bottom.", "Counting from the valence-band top, the study from r²SCAN's energies, in the same gap, has (+2/−1) unsettled at 0.65 eV; (−1/−2) at 2.00 eV. That study's energy at a charge of −1 isn't plain r²SCAN's, whose self-interaction tends to spread a carrier. The trapped hole's energy is taken from its orbital, as calculated in the same structure without that carrier. Not all of that study's levels are settled.", "At a charge of −2, it has 6 O at 2.14 to 2.27 Å, where Ge had 6 O at 1.82 to 1.94 Å. At a charge of −1, with one unpaired electron and 74% of the atoms' spin on one O, it has 6 O at 2.09 to 2.27 Å, where Ge had 6 O at 1.82 to 1.94 Å. At a charge of +2, with two unpaired electrons and 67% of the atoms' spin on two O, it has 6 O at 2.14 to 2.46 Å, where Ge had 6 O at 1.82 to 1.94 Å, and lies 0.5 Å off the site, and one O atom has moved 2.0 Å off its site, and two O have formed a bond of 1.38 Å.", "At a charge of +2, HSE06 leaves a force of 2.2 eV/Å, net of any in the perfect cell, on an atom, so that state might gain up to some tenths of an eV by relaxing. With self-interaction taken out, the study in r²SCAN traps a hole 2.00 eV from the valence-band top, at a charge of −1. Methods can differ by half an eV or more on such a carrier, even on one structure.", "HSE06 often makes so wide a gap too narrow, by a few tenths of an eV or, in the widest, by over 2 eV, so levels may lie further from one edge or both than is given, and one just inside the true gap may be missed.", "Another form of this crystal is 2 meV per atom lower, so this one may be unstable to a distortion that this supercell can't hold."]}, "run_times": {"this_property": ["Our DFT code, r²SCAN single point (16 atoms, 48 k-points): 11 s on 4 vCPUs (Intel Xeon).", "Our DFT code, HSE06 single point with band energies (16 atoms, 30 k-points, bands at 1 k-point): 35 s on 16 vCPUs (Intel Xeon).", "Our DFT code, r²SCAN single point with band energies (16 atoms, 135 k-points, bands at 4 k-points): 22 s on 4 vCPUs (Intel Xeon).", "Our DFT code, r²SCAN DFPT Γ-point phonons, permittivity and Born charges with their ground state (16 atoms, 48 k-points, further k-points of its own for the field's response): 35 s on 16 vCPUs (AMD EPYC).", "pydefect, finite-size charge corrections, 33 runs: 2 to 5 s each on 4 vCPUs, summing to 87 s.", "Its runs, timed or not, include those on the perfect crystal, and the semilocal search for the defect's structures."]}}